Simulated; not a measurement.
{"formula": "Cs2LaU3O12", "space_group": "R-3m", "property": "relaxed structure and formation energy", "method": {"name": "r²SCAN", "program": "dft", "known_error": "On compounds of Pa to Cm in our tests, with or without rVV10, it missed over 50 measured formation enthalpies by 0.07 to 0.08 eV per atom and 147 volumes by 2.2% on average. Its competing phases and elements may have used any of our builds. Put on one zero, their energies agreed within 0.13 meV per atom in nine of ten, but about one magnetic run in fifty ended in another state."}, "notes": ["A learned potential took the relaxation's first steps, and DFT finished it. No distortion of lower symmetry was looked for, except any that an order of spins or orbitals brings, so the crystal may be unstable against one.", "The values with spin–orbit coupling rest on a further run, with no atom moved and the spins started along c. All the others leave it out. With Pa to Cm we haven't tested the coupling's effect on the formation energy against measurement, and it can differ much between functionals and between programs.", "The hull is built from a list of measured and predicted phases of these elements, in the same method. Most of those were relaxed by a learned potential and then loosely by DFT, which in a few left the potential's cell as it was.", "In our tests the cohesive energies of Th to Cm missed by up to 1 eV per atom.", "The states at the Fermi level are averaged over about 0.1 eV.", "A label such as O1 counts that element's sites, in the structure's order.", "The formation energy is relative to bcc Cs, double hcp La, α-U and O₂ molecules.", "Our list of phases has no other structure of this formula, so none was compared.", "Uranium has no stable isotope, so this crystal is radioactive.", "Without a U, r²SCAN can turn an insulating oxide or halide with moments into a metal.", "r²SCAN can give a metal moments that are too large, or that the real one lacks, and can choose the wrong order."], "caution": "Some of these results are doubtful; see the notes after them.", "values": {"formation_energy_eV_per_atom": -3.064, "energy_above_hull_meV_per_atom": 81, "cohesive_energy_eV_per_atom": 6.16, "band_gap_eV": 0.0, "states_at_fermi_level_per_eV_per_atom": 0.44, "unenhanced_sommerfeld_coefficient_mJ_per_K2_per_mol_of_atoms": 1.03, "density_g_per_cm3": 5.98, "volume_Å3_per_atom": 20.22, "magnetic_order": "ferromagnetic", "kind_of_order_is_decided_in_this_method": false, "net_moment_μB_per_formula_unit": 0.98, "formation_energy_with_spin_orbit_eV_per_atom": -3.12, "band_gap_with_spin_orbit_eV": 0.0, "dimensions_of_bonding": 3, "is_polar": false, "nearest_neighbours_Å": {"U–O": 1.95, "La–O": 2.42, "Cs–O": 3.44}, "neighbours": {"Cs": "9 O (3 at 3.44, 3 at 3.56 and 3 at 3.77 Å) [6 more O at 4.08 Å]", "La": "6 O at 2.42 Å [LaO₆ octahedron, angles 84 to 96°]", "U": "6 O (2 at 1.95 and 4 at 2.13 Å) [UO₆ octahedron]", "O1": "2 U at 2.13 Å (146° apart) and 2 Cs at 3.56 and 3.77 Å", "O2": "1 U at 1.95 Å, 1 La at 2.42 Å and 1 Cs at 3.44 Å"}, "shortest_distances_of_other_pairs_Å": {"La–U": 3.95}, "lowest_mixture_of_other_formulas": [{"formula": "Cs4U5O17", "space_group": "Pbcn", "share_of_atoms": 0.722, "formation_energy_eV_per_atom": -3.082}, {"formula": "La2UO6", "space_group": "Immm", "share_of_atoms": 0.25, "formation_energy_eV_per_atom": -3.674, "structure_is_from": "the Materials Project"}, {"formula": "O2", "space_group": "C2/m", "share_of_atoms": 0.028, "formation_energy_eV_per_atom": -0.028, "structure_is_from": "the Materials Project"}], "energy_above_that_mixture_meV_per_atom": 81}, "structure": {"cell": {"a": 8.127, "c": 19.088}, "sites": [["Cs", "6c", 0, 0, 0.3844], ["La", "3a", 0, 0, 0], ["U", "9d", 0.5, 0, 0.5], ["O", "18h", 0.1258, 0.8742, 0.176], ["O", "18h", 0.1469, 0.8531, 0.9344]], "relaxed_in": "r²SCAN", "before_relaxation": {"source": "a calculated one from the Alexandria database", "space_group": "R-3m", "cell": {"a": 8.154, "c": 19.448}, "sites": [["Cs", "6c", 0, 0, 0.3802], ["La", "3a", 0, 0, 0], ["U", "9d", 0.5, 0, 0.5], ["O", "18h", 0.1255, 0.8745, 0.1776], ["O", "18h", 0.1445, 0.8555, 0.9335]]}}, "notes_on_the_results": {"notes": ["Through its 6 O, La shares corners with 6 U. Through its 6 O, U shares corners with 2 La and 4 U (U–O–U 146°). That count leaves out Cs.", "The magnetic order is undecided, since the lowest states are too close to rank with confidence.", "Its Fermi level lies about 0.2 eV below a gap of about 2.1 eV, with 1 hole between them for every 18 atoms.", "Its states at the Fermi level have no value with spin–orbit coupling, since the ground state and the further runs with it and without it don't all have the same net moment, which may or may not be the coupling's doing.", "The moments vanish in a run with spin–orbit coupling, so the magnetic order that is given may exist only without it."]}, "run_times": {"relaxation_and_ground_state": ["The learned potential PET-OMat, first guess at the structure, which DFT may not use (18 atoms): 8 s on 4 vCPUs (Intel Xeon).", "r²SCAN single point, 7 runs (18 atoms): from 17 s (80 k-points, light settings) to 86 s (80 k-points, spin-polarised, light settings) on 4 vCPUs (Intel Xeon), summing to 4.2 min.", "r²SCAN single point, 6 runs: from 6 s (18 atoms, 7×7×7 k-mesh) to 40 s (18 atoms, 80 k-points, spin-polarised, light settings) on 16 vCPUs, summing to 86 s.", "r²SCAN relaxation (18 atoms, 5×5×5 k-mesh, spin-polarised, 8 steps): 59 s on 16 vCPUs (AMD EPYC).", "r²SCAN single point with band energies, 2 runs (18 atoms, 7×7×7 k-mesh, spin-polarised): 39 s (bands at 7 k-points) and 43 s (bands at 91 k-points) on 16 vCPUs (Intel Xeon).", "r²SCAN single point with density of states (18 atoms, 4×4×4 k-mesh, 8×8×8 k-mesh for the density of states, spin-polarised): 32 s on 16 vCPUs (Intel Xeon).", "r²SCAN+SOC single point with density of states (18 atoms, 4×4×4 k-mesh, 8×8×8 k-mesh for the density of states): 53 s on 16 vCPUs (Intel Xeon).", "Together these used 1.7 vCPU-hours."]}}